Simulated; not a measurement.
{"series": "Ions by the loss of X from Al(NiPr2)X, in the gas", "what_changes": "the ligand X", "about": "These values are gathered from the members' own records, and the series may have further members that aren't given here. A pair of members is compared in the methods that have both. The methods disagree on it if two put it in opposite orders, each by more than any stated margin, and it's otherwise too close to tell if one is within that margin. Signs are counted likewise. A percentage is null where the mean size is within the margin. Agreement between methods doesn't show that they're right.", "quantities": [{"quantity": "the threshold at 0 K of dissociative attachment, with the electron on what is lost, in eV", "methods_and_checks": ["A threshold is the least energy that an electron has to bring for the parts at rest, with no barrier or resonance calculated, and a negative one means that the step gives out energy. Single points in PySCF, in a triple-zeta basis with diffuse functions (quadruple zeta for CCSD(T)), on ωB97X-D3(BJ) structures, with a shared spin–orbit shift and, unless the value is vertical, zero-point energy. A member may never have been made. Each ion has the lowest form that any start reached. Other isomers weren't searched for, and may lie lower. Thresholds of attachment aren't checked against measurements."], "members": [{"member": "e⁻ + AlH(NiPr2) → Al(NiPr2) + H⁻ (X = H)", "ωB97M-V": 0.84, "PBE0-D3(BJ)": 1.18, "r²SCAN-D4": 1.29, "B2GP-PLYP-D3(BJ)": 1.21, "CCSD(T)": 1.02}, {"member": "e⁻ + AlMe(NiPr2) → Al(NiPr2) + CH3⁻ (X = Me)", "ωB97M-V": 1.46, "PBE0-D3(BJ)": 1.77, "r²SCAN-D4": 1.87, "B2GP-PLYP-D3(BJ)": 1.65, "CCSD(T)": 1.56}, {"member": "e⁻ + AlCl(NiPr2) → Al(NiPr2) + Cl⁻ (X = Cl)", "ωB97M-V": -0.4, "PBE0-D3(BJ)": -0.12, "r²SCAN-D4": 0.04, "B2GP-PLYP-D3(BJ)": -0.18, "CCSD(T)": -0.23}], "agreement": {"margin": 0.05, "all methods": {"on_each_member's_sign": {"agree": 2, "disagree": 0, "too_close_to_tell": 1}, "on_each_pair's_order": {"agree": 3, "disagree": 0}}, "PBE0-D3(BJ) against ωB97M-V": {"on_each_member's_sign": {"agree": 3, "disagree": 0}, "on_each_pair's_order": {"agree": 3, "disagree": 0}, "mean_difference": 0.31, "mean_absolute_difference_as_percent_of_the_mean_size": 34.4, "mean_absolute_difference_in_changes_between_members_as_percent_of_their_mean_size": 3.2}, "r²SCAN-D4 against ωB97M-V": {"on_each_member's_sign": {"agree": 2, "disagree": 0, "too_close_to_tell": 1}, "on_each_pair's_order": {"agree": 3, "disagree": 0}, "mean_difference": 0.433, "mean_absolute_difference_as_percent_of_the_mean_size": 48.1, "mean_absolute_difference_in_changes_between_members_as_percent_of_their_mean_size": 2.2}, "B2GP-PLYP-D3(BJ) against ωB97M-V": {"on_each_member's_sign": {"agree": 3, "disagree": 0}, "on_each_pair's_order": {"agree": 3, "disagree": 0}, "mean_difference": 0.26, "mean_absolute_difference_as_percent_of_the_mean_size": 28.9, "mean_absolute_difference_in_changes_between_members_as_percent_of_their_mean_size": 9.7}, "CCSD(T) against ωB97M-V": {"on_each_member's_sign": {"agree": 3, "disagree": 0}, "on_each_pair's_order": {"agree": 3, "disagree": 0}, "mean_difference": 0.15, "mean_absolute_difference_as_percent_of_the_mean_size": 16.7, "mean_absolute_difference_in_changes_between_members_as_percent_of_their_mean_size": 4.3}}}, {"quantity": "the threshold at 0 K of dissociative ionisation, in eV", "methods_and_checks": ["A threshold is the least energy that an electron has to bring for the parts at rest, with no barrier or resonance calculated, and a negative one means that the step gives out energy. Single points in PySCF, in a triple-zeta basis with diffuse functions (quadruple zeta for CCSD(T)), on ωB97X-D3(BJ) structures, with a shared spin–orbit shift and, unless the value is vertical, zero-point energy. A member may never have been made. Each ion has the lowest form that any start reached. Other isomers weren't searched for, and may lie lower. The check that follows covers only the members that are marked as within it. On 16 measured thresholds of dissociative ionisation (of halomethanes, three hydrides and three carbonyls), ωB97M-V is off by a mean of 0.25 eV (2.1%), which passes the limit of 3% that was set beforehand, as do its trends."], "members": [{"member": "e⁻ + AlH(NiPr2) → Al(NiPr2)⁺ + H + 2 e⁻ (X = H)", "ωB97M-V": 9.07, "PBE0-D3(BJ)": 9.02, "r²SCAN-D4": 9.1, "B2GP-PLYP-D3(BJ)": 9.09, "CCSD(T)": 9.25}, {"member": "e⁻ + AlMe(NiPr2) → Al(NiPr2)⁺ + CH3 + 2 e⁻ (X = Me)", "ωB97M-V": 8.99, "PBE0-D3(BJ)": 8.96, "r²SCAN-D4": 8.87, "B2GP-PLYP-D3(BJ)": 8.97, "CCSD(T)": 9.12}, {"member": "e⁻ + AlCl(NiPr2) → Al(NiPr2)⁺ + Cl + 2 e⁻ (X = Cl)", "ωB97M-V": 10.66, "PBE0-D3(BJ)": 10.66, "r²SCAN-D4": 10.75, "B2GP-PLYP-D3(BJ)": 10.69, "CCSD(T)": 10.8}], "agreement": {"margin": 0.05, "all methods": {"on_each_member's_sign": {"agree": 3, "disagree": 0}, "on_each_pair's_order": {"agree": 3, "disagree": 0}}, "PBE0-D3(BJ) against ωB97M-V": {"on_each_member's_sign": {"agree": 3, "disagree": 0}, "on_each_pair's_order": {"agree": 3, "disagree": 0}, "mean_difference": -0.0267, "mean_absolute_difference_as_percent_of_the_mean_size": 0.3, "mean_absolute_difference_in_changes_between_members_as_percent_of_their_mean_size": 3.0}, "r²SCAN-D4 against ωB97M-V": {"on_each_member's_sign": {"agree": 3, "disagree": 0}, "on_each_pair's_order": {"agree": 3, "disagree": 0}, "mean_difference": 0.0, "mean_absolute_difference_as_percent_of_the_mean_size": 0.8, "mean_absolute_difference_in_changes_between_members_as_percent_of_their_mean_size": 12.6}, "B2GP-PLYP-D3(BJ) against ωB97M-V": {"on_each_member's_sign": {"agree": 3, "disagree": 0}, "on_each_pair's_order": {"agree": 3, "disagree": 0}, "mean_difference": 0.01, "mean_absolute_difference_as_percent_of_the_mean_size": 0.2, "mean_absolute_difference_in_changes_between_members_as_percent_of_their_mean_size": 3.0}, "CCSD(T) against ωB97M-V": {"on_each_member's_sign": {"agree": 3, "disagree": 0}, "on_each_pair's_order": {"agree": 3, "disagree": 0}, "mean_difference": 0.15, "mean_absolute_difference_as_percent_of_the_mean_size": 1.6, "mean_absolute_difference_in_changes_between_members_as_percent_of_their_mean_size": 3.0}}}]}